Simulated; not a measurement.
{"formula": "Ta3RhBe8", "space_group": "P3m1", "property": "optical response and colour of a metal", "method": {"name": "r²SCAN", "program": "dft", "known_error": "In our tests on 21 metals, its reflectance near 633 nm missed the measured one by 4 percentage points in the median, but by 19 to 28 in copper, TiN and AuAl₂, and in an earlier test by 38 in VN."}, "notes": ["The spectrum is that of independent particles, without local fields or spin–orbit coupling. The free electrons' damping isn't calculated, but taken as 0.1 eV. The transitions between bands are smeared by 0.1 eV, and their lifetimes, which would smooth peaks and dips, are left out.", "A reflectance is a flat surface's at normal incidence, and the colour is that of its mirror reflection in daylight. They and ε are means over polarisations. The film is free-standing and has that mean ε, and the sunlight is AM1.5G. The sphere is far smaller than the wavelength, and a value for a range is a mean over photon energy.", "The lowest plasmon is taken as the first energy at which ε₁ rises through zero with an ε₂ under 2, or under 5 if that zero is sharp. The strongest peak of energy loss can lie far higher. Over 8 eV ε₁ often grazes zero, so the plasmon can be many eV wide, and another zero could have counted. Its energy hasn't been tested against measurement."], "values": {"unscreened_plasma_energy_of_free_electrons_eV": 2.35, "least_unscreened_plasma_energy_over_polarisations_eV": 2.23, "polarisation_of_plasmon_and_onset": "along c", "lowest_plasmon_eV": 20.68, "interband_onset_eV": null, "reflectance_percent": {"450 nm": 53, "550 nm": 55, "633 nm": 57, "650 nm": 59}, "permittivity_at_633_nm": {"ε1": -0.53, "ε2": 24}, "interband_ε2": {"0.5 eV": 70, "0.75 eV": 42, "1 eV": 35, "1.25 eV": 29, "1.5 eV": 40, "2 eV": 23, "3 eV": 17, "5 eV": 8.5}, "plasmonic_quality_−ε1/ε2_at_633_nm": 0.02, "colour_CIELAB": {"L*": 79, "a*": 0, "b*": 2, "C*": 2}, "sunlight_absorbed_by_an_opaque_piece_percent": 42, "daylight_through_a_10_nm_film_percent": 19, "width_of_hyperbolic_range_eV": 0.0, "absorption_of_a_small_sphere_in_water_um2_per_um3": {"400 to 700 nm": 13, "700 to 1350 nm": 3.5}, "mean_interband_ε2_from_800_to_2500_nm": 40}, "structure": {"cell": {"a": 4.516, "c": 7.402}, "sites": [["Ta", "1a", 0, 0, 0], ["Ta", "1a", 0, 0, 0.3743], ["Ta", "1b", "1/3", "2/3", 0.5135], ["Rh", "1b", "1/3", "2/3", 0.8752], ["Be", "1c", "2/3", "1/3", 0.4495], ["Be", "1c", "2/3", "1/3", 0.9416], ["Be", "3d", 0.498, 0.502, 0.1919], ["Be", "3d", 0.8364, 0.1636, 0.6923]], "relaxed_in": "r²SCAN", "starting_structure": "a guess, made by putting other elements into another crystal's structure, and relaxing or resizing it with learned potentials"}, "ground_state": {"method": "r²SCAN", "program": "dft", "energy_above_hull_meV_per_atom": 0, "magnetic_order": "none"}, "notes_on_the_results": {"notes": ["The free electrons' plasma energy is 2.35 eV (2.2 across c and 2.6 along c). The plasmon is given for light polarised along c, where the crystal conducts best. That polarisation's ε₁ first rises through zero at 0.33 eV, but with an ε₂ of 79 that is too damped to count as a plasmon. The lowest zero that is sharp, or has little loss, is the plasmon at 20.68 eV.", "Up to 8 eV, the mean ε₂ of the transitions between bands has a local peak of 42 at 1.6 eV. For light polarised along c, the ε₂ of the transitions between bands is already over 1 at 0.3 eV, the lowest energy that is looked at, so no onset is given. A clear window, in which it stays under 1 just above the plasmon, is looked for only where the plasmon lies under 5 eV.", "At 633 nm, by axis, ε is −2.5 + 24i across c and 3.3 + 24i along c. Depending on the polarisation, it reflects 58% across c and 55% along c, a contrast of 4 points by the unrounded values.", "The absorption of a small sphere of it in water has no strong, clear peak between 0.5 and 5 eV, but rises to 62 μm² per μm³ by 5 eV. The sphere's plasmon needs ε₁ near −3.5 and a small ε₂.", "From 7.01 eV to 7.40 eV, ε₁ is negative for one polarisation and positive for another, and that is the widest of several such stretches. But to count as hyperbolic it has to be larger in size than ε₂ in both, and no such range is 0.05 eV wide. Within that stretch it comes nearest at 7.16 eV, where ε is −0.96 + 5.1i across c and 0.67 + 5.9i along c."]}, "run_times": {"this_property": ["r²SCAN single point with independent-particle optics (12 atoms, 576 k-points, 101 bands, k·p interpolation between the k-points): 1.9 min on 4 vCPUs (Intel Xeon)."]}}